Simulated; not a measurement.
{"film": "amorphous MgAl₂O₄", "guest": "Ta", "charge": "+4", "method": "Plane-wave PAW DFT in our DFT code, at Γ, in fixed periodic cells with one added atom of the guest. Many starts were proposed by a learned potential, and r²SCAN found every structure here, with a cutoff of 330 eV, coarse grids and a held total spin. Energies are single points at those structures, with a free spin and the program's search for lower electronic states, in r²SCAN, r²SCAN+rVV10 and PBEsol at 570 eV, and in HSE06 and DD-PBE0 at 510 eV. (The cutoffs are smooth, and the program's warnings quote their upper ends, 10% higher.) Another method may prefer another site, spin or path than r²SCAN's. DD-PBE0 is PBE0 with 1/ε∞ of exact exchange, here 0.36. A full shell with a wide gap was tested for a magnetic state only in r²SCAN. There is no spin–orbit coupling, and no thermal or zero-point term. A cell's highest filled and lowest empty Kohn–Sham levels are given where they lie at the guest, shifted for its images, which can put them outside the gap.", "cells": "The film is modelled by 6 periodic cells, with no surface, which were chosen from 8 for a low energy and a wide gap. First the learned potential PET-MAD-S 1.6 quenched them from the melt at a median rate of about 60 K/ps, with springs to keep hot anions from pairing. r²SCAN, in an earlier build of our DFT code, then aged each by keeping whichever of over 100 local disturbances lowered it, and r²SCAN+rVV10 relaxed it to zero stress. This record uses 2 of them.", "check_against_measurements": "This film and charge haven't been checked. In the method's main check, which it missed, singly charged ions' barriers in SiO₂ and As₂Se₃ were about a quarter too low. Six looser comparisons were from 56% too low to 31% too high, and four disputed or doubtful measurements were missed by factors of 2 to 9.", "known_errors": "Cells' barriers scatter by a median 21% of their mean. A missed chain leaves a barrier too high, and a missed site too low. Searched twice as hard from another seed, 11 barriers under 2.8 eV moved by a mean of 7% (37% at worst). Higher ones are usually too high: 11 moved by a mean of 12% (39% at worst), mostly downwards. The RPA, at r²SCAN's structures, differed from 113 full shells' barriers by a mean of 4%, and VASP's r²SCAN from 14 barriers by 1%. In cells four times as large, 9 barriers at charge +1 moved by a mean of 1.4%, and 3 other saddles weren't found again. Real films have rarer and deeper traps, and other defects, than a few small cells do.", "film_alone": {"atoms_in_a_cell": {"Al": 30, "Mg": 15, "O": 60}, "density_g_per_cm3": 3.11, "r²SCAN_permittivity_at_Γ_as_a_median_of_three_cells": {"static": 8.49, "optical": 2.79}, "gap_at_Γ_eV": {"r²SCAN": 4.29, "r²SCAN+rVV10": 4.22, "PBEsol": 3.54, "HSE06": 5.33, "DD-PBE0": 7.17}}, "definitions": "A cell's barrier is the highest top on the lowest chain of hops found that takes the guest from its lowest site to a site at least 10 Å away, and counts from the lowest site. The search, in r²SCAN, pulled the guest from the low sites in many directions, ran elastic bands between some of them, converged the saddles that mattered, and relaxed to both sides of each. The other methods were run only at the first site and r²SCAN's one or two highest tops, so they can miss their own highest. It's that atom's own barrier, with no field and no other defect. The charge is the whole cell's, and the barrier has no correction for its images. The film's strain energy is that of its atoms as they stand, with the guest taken away, over the untouched film. Its lasting change compares the last site with the first, each emptied and relaxed. Two of the film's atoms count as bonded up to 0.33 Å over their covalent radii's sum, unless both are Si, Ge, B or P and they share two or more N, O or C neighbours. A bond is listed as broken or made only if their distance also changes by over 0.5 Å, and a metal's contacts with metals, Si or Ge aren't listed.", "this_charge's_mean_energy_over_the_stablest_at_mid-gap_eV": {"r²SCAN": 0.0, "HSE06": 0.0}, "mean_barrier_eV": {"r²SCAN": 6.86, "r²SCAN+rVV10": 6.86, "PBEsol": 6.5, "HSE06": 6.89, "DD-PBE0": 7.07}, "methods_spread_percent_of_r²SCAN's": 8, "methods_agree_on_the_cells'_order": true, "rates": {"about": "log₁₀ of the rate a second of such a move, from each method's mean barrier, with an assumed prefactor of 10¹³ a second, no field, and the film and the charge unchanged. An error of 0.2 eV is 1.5 powers of ten at 400 °C.", "100 °C": {"r²SCAN": -79.7, "r²SCAN+rVV10": -79.7, "PBEsol": -74.8, "HSE06": -80.1, "DD-PBE0": -82.5, "r²SCAN's_slowest_and_fastest_cells": [-83.7, -75.7]}, "400 °C": {"r²SCAN": -38.4, "r²SCAN+rVV10": -38.4, "PBEsol": -35.7, "HSE06": -38.6, "DD-PBE0": -39.9, "r²SCAN's_slowest_and_fastest_cells": [-40.6, -36.2]}}, "by_cell": {"cell 1": {"search": "5 paths that a learned potential proposed, 401 pulls and 28 bands met 316 sites and 42 converged saddles, in 26,921 force calls, of which the last 4,612 gained little or nothing.", "barrier_eV": {"r²SCAN": 6.57, "r²SCAN+rVV10": 6.56, "PBEsol": 6.22, "HSE06": 6.71, "DD-PBE0": 6.99}, "r²SCAN": {"lowest_site": {"film's_bonds_changed": {"broken": {"Al–O": 1}, "made": {"Al–O": 1, "Mg–O": 7}}, "neighbours_Å": "O 2.00, O 2.06, O 2.06, O 2.09, O 2.21, O 2.27, O 2.33", "guest's_Bader_charge_e": 2.58, "cell's_moment_μB": 1.0, "guest's_Hirshfeld_moment_μB": 0.73, "highest_filled_level": {"over_the_film's_valence_edge_eV": 1.6, "share_on_the_guest": 0.62}, "film's_strain_energy_eV": 10.85, "atoms_within_3.6_Å_of_the_guest_xyz": "O 0.57 -0.24 -1.91; O -1.15 -1.20 1.21; O 0.84 0.04 1.88; O -1.21 1.70 0.03; O 1.40 -1.70 0.09; O -1.81 -0.64 -1.20; O 1.82 1.44 -0.22; Al 0.40 -1.72 2.29; Al 0.08 1.50 2.51; Al -2.53 1.09 -1.14; Mg 1.02 -2.23 -1.78; Al -0.90 -0.13 -2.96; Mg 2.23 0.82 -2.05; Al -2.96 -1.26 0.26; O -1.51 1.51 -2.60; O -1.69 1.13 2.79; O 0.65 2.96 1.67; O -3.41 0.51 0.40; Al 1.47 3.20 0.12; Al 3.22 1.17 0.95"}, "highest_top": {"distance_from_the_lowest_site_Å": 6.7, "film's_bonds_changed_since_then": {"broken": {"Al–O": 7, "Mg–O": 5}, "made": {"Al–O": 10, "Mg–O": 7}}, "neighbours_Å": "O 1.85, O 2.01, O 2.12, O 2.16, O 2.23, O 2.23, O 2.96", "guest's_Bader_charge_e": 2.51, "cell's_moment_μB": 1.0, "guest's_Hirshfeld_moment_μB": 0.61, "highest_filled_level": {"over_the_film's_valence_edge_eV": 0.9, "share_on_the_guest": 0.51}, "film's_strain_energy_eV": 16.9, "atoms_within_3.6_Å_of_the_guest_xyz": "O -0.86 0.06 -1.64; O -1.63 -0.19 1.17; O 1.32 1.51 -0.68; O 1.09 -1.43 -1.19; O 1.99 -0.53 0.84; O 0.22 1.37 1.74; Al 1.55 -2.27 0.56; Al 0.26 2.74 0.66; Mg 2.64 -0.08 -1.13; O -1.28 2.66 -0.13; O -2.11 -2.06 -0.48; Al -1.23 0.78 2.63; Al -2.31 -1.06 -2.02; O 0.66 -2.36 2.32; Al -0.77 -3.20 -0.87; Al 2.47 0.27 2.34; Al -2.80 -1.61 1.22; Mg -0.52 0.77 -3.44"}, "hops": [{"top_eV": 6.55, "neighbours_at_the_top_Å": "O 1.81, O 2.04, O 2.11, O 2.14, O 2.39, O 2.47", "next_site_eV": 4.2, "neighbours_there_Å": "O 2.00, O 2.01, O 2.02, O 2.05, O 2.17, O 2.21, O 2.45", "guest_moves_Å": 5.1, "film's_largest_move_Å": 1.8, "lesser_sites_passed": 4}, {"top_eV": 6.57, "neighbours_at_the_top_Å": "O 1.85, O 2.01, O 2.12, O 2.16, O 2.23, O 2.23, O 2.96", "next_site_eV": 1.87, "neighbours_there_Å": "O 1.91, O 2.00, O 2.04, O 2.08, O 2.17, O 2.35", "guest_moves_Å": 2.8, "film's_largest_move_Å": 3.0, "lesser_sites_passed": 5}, {"top_eV": 5.47, "top_is": "the highest point of a pull or a band, as no saddle converged", "neighbours_at_the_top_Å": "O 1.87, O 1.89, O 1.99, O 2.10, O 2.30", "next_site_eV": 3.09, "neighbours_there_Å": "O 1.82, O 1.88, O 2.00, O 2.01, O 2.43", "guest_moves_Å": 0.4, "film's_largest_move_Å": 1.4, "lesser_sites_passed": 5}, {"top_eV": 5.68, "top_is": "the highest point of a pull or a band, as no saddle converged", "neighbours_at_the_top_Å": "O 1.81, O 1.88, O 1.90, O 2.56, O 2.62", "next_site_eV": 2.06, "neighbours_there_Å": "O 1.80, O 1.89, O 1.96, O 1.97", "guest_moves_Å": 0.2, "film's_largest_move_Å": 1.2}, {"top_eV": 4.76, "next_site_eV": 1.55, "neighbours_there_Å": "O 1.97, O 2.04, O 2.06, O 2.06, O 2.07, O 2.15", "guest_moves_Å": 2.7, "film's_largest_move_Å": 3.4, "lesser_sites_passed": 13}, {"top_eV": 5.08, "neighbours_at_the_top_Å": "O 1.75, O 1.88, O 1.91, O 2.83, Mg 3.05", "next_site_eV": 2.68, "neighbours_there_Å": "O 1.90, O 1.92, O 1.99, O 2.04, O 2.41", "guest_moves_Å": 2.0, "film's_largest_move_Å": 3.1, "lesser_sites_passed": 5}], "film's_bonds_changed_at_the_end": {"broken": {"Al–O": 20, "Mg–O": 17}, "made": {"Al–O": 22, "Mg–O": 28}}, "lasting_change_in_the_film_eV": 3.16}}, "cell 2": {"search": "7 paths that a learned potential proposed, 172 pulls and 12 bands met 195 sites and 40 converged saddles, in 13,031 force calls, of which the last 5,440 gained little or nothing.", "barrier_eV": {"r²SCAN": 7.16, "r²SCAN+rVV10": 7.16, "PBEsol": 6.77, "HSE06": 7.08, "DD-PBE0": 7.15}, "r²SCAN": {"lowest_site": {"film's_bonds_changed": {"broken": {"Al–O": 2, "Mg–O": 14}, "made": {"Al–O": 4, "Mg–O": 10}}, "neighbours_Å": "O 1.97, O 1.98, O 2.02, O 2.05, O 2.07, O 2.15, Mg 3.15", "guest's_Bader_charge_e": 2.53, "cell's_moment_μB": 1.0, "guest's_Hirshfeld_moment_μB": 0.55, "highest_filled_level": {"over_the_film's_valence_edge_eV": 0.96, "share_on_the_guest": 0.44}, "film's_strain_energy_eV": 10.52, "atoms_within_3.6_Å_of_the_guest_xyz": "O 0.00 1.19 1.57; O 1.90 0.35 -0.44; O -0.68 -0.57 -1.81; O 0.80 -1.89 0.10; O -1.44 -0.93 1.16; O 0.09 1.80 -1.16; Al -0.55 1.01 -2.62; Al 2.23 -1.78 -1.00; Al -2.74 -1.40 0.04; Al 1.93 2.19 -1.13; Al 1.29 0.74 2.76; Mg -2.67 1.52 -0.71; Al -0.91 -1.39 2.82; Al -1.56 2.03 2.16; Al 3.47 0.45 0.52; O -2.19 -2.63 -1.00; Al 0.43 -3.38 1.06; Al -1.47 -2.05 -2.56"}, "highest_top": {"distance_from_the_lowest_site_Å": 2.6, "film's_bonds_changed_since_then": {"broken": {"Al–O": 1, "Mg–O": 4}, "made": {"Al–O": 1, "Mg–O": 6}}, "neighbours_Å": "O 1.92, O 2.04, O 2.11, O 2.14, O 2.25, O 2.41, O 2.72", "guest's_Bader_charge_e": 2.44, "cell's_moment_μB": 1.0, "guest's_Hirshfeld_moment_μB": 0.73, "highest_filled_level": {"over_the_film's_valence_edge_eV": 0.5, "share_on_the_guest": 0.61}, "lowest_empty_level": {"over_the_film's_valence_edge_eV": 2.06, "share_on_the_guest": 0.62}, "film's_strain_energy_eV": 14.29}, "hops": [{"top_is": "the highest point of a pull or a band, as no saddle converged", "neighbours_at_the_top_Å": "O 1.92, O 2.04, O 2.11, O 2.14, O 2.25, O 2.41, O 2.72", "neighbours_there_Å": "O 1.96, O 2.02, O 2.08, O 2.13, O 2.14, O 2.37, O 2.39", "guest_moves_Å": 3.7, "film's_largest_move_Å": 1.8, "lesser_sites_passed": 1}, {"neighbours_at_the_top_Å": "O 1.91, O 1.92, O 2.09, O 2.16, O 2.17, O 2.80", "neighbours_there_Å": "O 1.88, O 1.96, O 2.12, O 2.13, O 2.25, O 2.72, O 2.89", "guest_moves_Å": 2.1, "film's_largest_move_Å": 1.7, "lesser_sites_passed": 1}, {"neighbours_at_the_top_Å": "O 1.93, O 1.96, O 1.99, O 2.03, O 2.14, O 2.90", "neighbours_there_Å": "O 1.99, O 2.00, O 2.06, O 2.09, O 2.10, O 2.17", "guest_moves_Å": 2.2, "film's_largest_move_Å": 3.2, "lesser_sites_passed": 3}, {"neighbours_at_the_top_Å": "O 1.92, O 2.03, O 2.09, O 2.14, O 2.17, O 2.62, O 2.62", "neighbours_there_Å": "O 1.96, O 2.00, O 2.02, O 2.17, O 2.19, O 2.21", "guest_moves_Å": 1.1, "film's_largest_move_Å": 1.4, "lesser_sites_passed": 1}, {"neighbours_at_the_top_Å": "O 1.89, O 1.97, O 1.98, O 2.11, O 2.27, O 2.53", "neighbours_there_Å": "O 1.90, O 2.01, O 2.07, O 2.13, O 2.21, O 2.23", "guest_moves_Å": 1.2, "film's_largest_move_Å": 1.2}, {"top_is": "the highest point of a pull or a band, as no saddle converged", "neighbours_at_the_top_Å": "O 1.84, O 1.98, O 2.02, O 2.08, O 2.52", "neighbours_there_Å": "O 1.86, O 1.95, O 1.96, O 2.11, O 2.34, Mg 3.60", "guest_moves_Å": 1.8, "film's_largest_move_Å": 1.9, "lesser_sites_passed": 1}], "film's_bonds_changed_at_the_end": {"broken": {"Al–O": 10, "Mg–O": 16}, "made": {"Al–O": 7, "Mg–O": 18}}, "lasting_change_in_the_film_eV": 2.07}}}, "doubts": ["Some of these results are doubtful; see the notes after them."], "notes_on_the_results": {"doubts": ["In cell 1 the guest leaves the film damaged, so a lower way probably exists, which may be a collective one.", "The highest top in cell 2 is the highest point of a pull or a band, as no saddle converged, so it's rough, and more often too high than too low.", "In cell 2 the guest leaves the film damaged, so a lower way probably exists, which may be a collective one."]}, "run_times": ["further relaxations at one charge, in r²SCAN at the searches' cutoff, in our DFT code, 2 runs (106 atoms): 116 to 131 s each on one H100.", "a stretch of the search for hops, in r²SCAN at the searches' cutoff, in our DFT code, 6 runs (106 atoms): 716 to 1,938 s each on one H100.", "searches for saddles and their ends with a learned potential, and not DFT, 4 runs (106 atoms): 743 to 814 s each on one shared H100.", "saddles from proposed paths, in r²SCAN at the searches' cutoff, in our DFT code, 2 runs (106 atoms): 196 to 285 s each on one H100.", "bands that could complete a lower chain, in r²SCAN at the searches' cutoff, in our DFT code, 2 runs (106 atoms): 70 to 82 s each on one H100.", "single points in r²SCAN, with the search for lower states, in our DFT code, 8 runs (105 to 106 atoms): 137 to 1,433 s each on 8 vCPUs (AMD EPYC 9755).", "single points in r²SCAN, then r²SCAN+rVV10, then PBEsol, with the search for lower states, in our DFT code, 5 runs (106 atoms): 190 to 436 s each on 8 vCPUs (AMD EPYC 9755).", "single points in HSE06, then DD-PBE0, with the search for lower states, in our DFT code, 5 runs (106 atoms): 28 to 34 s each on one H100.", "relaxations of the film with the guest taken out, in r²SCAN at the searches' cutoff, in our DFT code, 2 runs (105 atoms): 285 to 434 s each on 4 vCPUs (AMD EPYC 9755)."]}